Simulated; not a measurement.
{"formula": "Fr2TiF5", "space_group": "Pmmm", "property": "refractive index and optical absorption", "method": {"name": "r²SCAN+U by independent particles, moved to HSE06's gap, without excitons, local fields, phonons or spin–orbit coupling", "program": "dft", "known_error": "We have no test on magnets, and in our tests on 54 other crystals with direct gaps over 1.2 eV, it missed the refractive index measured below the gap by 3% on average."}, "notes": ["In a magnet one shift for all transitions is crude, and those within an ion's own shell, which colour many such crystals, are missing.", "The onsets share the error of HSE06's gap. In our tests on 44 magnetic insulators of 3d metals, HSE06 missed the measured gap, mostly an edge of absorption, by 0.7 eV on average, and was usually too wide.", "The remaining notes are on the crystal's structure and ground state.", "Nearly all the compounds of Fr from which the hull is built are copies of like elements' compounds, so a missing competing phase is likelier than usual.", "In our tests on five chlorides and bromides, the gap in r²SCAN with a U was up to 1.5 eV too narrow. We have tested no fluoride, whose gap may be several eV too narrow.", "r²SCAN+U can choose the wrong magnetic order, or give one to a crystal that really has none.", "A U can give moments to a compound with one d electron that really has none, as it does the metal SrVO₃, and VO₂, whose ions really pair.", "With a U, an order of the d orbitals can distort a crystal far more than it really does."], "caution": "Some of these results are doubtful; see the notes after them.", "structure": {"cell": {"a": 4.125, "b": 6.693, "c": 6.857}, "sites": [["Fr", "1a", 0, 0, 0], ["Fr", "1g", 0, 0.5, 0.5], ["Ti", "1d", 0.5, 0, 0.5], ["F", "1c", 0, 0, 0.5], ["F", "4v", 0.5, 0.2019, 0.294]], "relaxed_in": "r²SCAN+U (U = 1.4 eV on Ti)", "starting_structure": "a guess, made by putting other elements into another crystal's structure, with its cell estimated from like compounds, by learned potentials and a fit to DFT's volumes"}, "values": {"refractive_index_at_long_wavelengths": 1.5, "electronic_permittivity": 2.26, "refractive_index_at_589_nm": 1.51, "refractive_index_at_589_nm_by_polarisation": {"along a": 1.51, "along b": 1.52, "along c": 1.52}, "birefringence_at_long_wavelengths": 0.012, "birefringence_at_589_nm": 0.013, "abbe_number": 70, "onset_of_direct_absorption_at_1_per_μm_eV": 5.15, "onset_above_band_gap_eV": 2.0, "onset_of_direct_absorption_at_10_per_μm_eV": 7.78, "direct_absorption_at_589_nm_per_μm": 0, "efficiency_of_an_ideal_solar_cell_0.5_μm_thick_by_direct_absorption_percent": 0.0}, "ground_state": {"method": "r²SCAN+U", "program": "dft", "energy_above_hull_meV_per_atom": 0, "magnetic_order": "antiferromagnetic"}, "notes_on_the_results": {"notes": ["Every transition is moved up by 1.12 eV, which makes the least direct gap 3.17 eV, as in HSE06. That is also its band gap, to within 0.02 eV.", "The transition across r²SCAN+U's least direct gap is forbidden or nearly so: its Kane energy 2|p|²/m is under 0.01 eV. No transition at that point up to 3.0 eV higher has a mean Kane energy of 1 eV.", "Direct absorption that is under 1 per μm, but can still matter in a thick piece, begins at the least direct gap of 3.17 eV.", "Some polarisation reaches 1 per μm at 5.12 eV, but from 5.31 to 7.59 eV none does, and only at 7.64 eV do they all. By axis, it is first reached at 5.12 eV along a, 7.59 eV along b and 7.61 eV along c. In between, the strongest absorption falls back to 0.08 per μm, at 5.42 eV.", "Up to 10 eV, the mean ε₂, smoothed by 0.1 eV, has peaks of 0.14 at 5.2 eV, 0.95 at 8.0 eV and 1.1 at 8.7 eV.", "Sunlight (AM1.5G) offers 1.2 mA/cm² above the band gap of 3.15 eV, of which a film 500 nm thick on a mirror, with no reflection at its front, absorbs 0.0. With only the radiative loss of a perfect absorber with that gap, a film's efficiency would be 0.0%.", "A weaker band lies below the main absorption, and the onset at 1 per μm may be either's.", "The remaining notes are on the crystal's structure and ground state.", "The crystal's relaxation began in space group P4/mmm with 8 atoms in the primitive cell, and didn't keep that symmetry."]}, "run_times": {"this_property": ["HSE06 single point with band energies (16 atoms, 16 k-points, bands at 3 k-points, spin-polarised): 51 s on 32 vCPUs (Intel Xeon).", "r²SCAN+U single point with independent-particle optics, 2 runs (16 atoms, 96 k-points, spin-polarised): 27 s (1 k-point for the optics, 38 empty bands) and 7.0 min (80 empty bands, k·p interpolation between the k-points) on 16 vCPUs (Intel Xeon).", "Together these used 2.5 vCPU-hours."]}}